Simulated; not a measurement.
{"compound": "Os(C8H10O)(acac)2", "formula": "C18H24O5Os", "g_per_mol": 510.6, "ligands_with_charges_guessed_from_their_bond_lengths": {"C8H10O": "C1=CC2CC=CC(C1)O2, bound by 4 C in the start", "acac": "CC(=O)C=C(C)[O-], bound by 2 O in the start"}, "crystal": "This packing is hypothetical. The start is the measured structure of Ru(C8H10O)(acac)2 (at 200 K, Hiroi et al., 2013, doi:10.1021/ol400963d; COD 1512073), with its Ru replaced by Os. A real crystal of the compound, if there is one, may pack or join in another way, which would probably make it less volatile. As it's used here, it's in P-1 and is made of molecules, with 2 C18H24O5Os in a primitive cell.", "method": "Plane-wave PAW DFT in VASP 6.6.1, at 520 eV, without spin–orbit coupling. rev-vdW-DF2 relaxed the crystal, with its cell and in its starting symmetry unless a mode at Γ proved clearly unstable, and the free molecule. r²SCAN-D4, r²SCAN+rVV10 and, in all but the dearest crystals, PBE0-D4 are single points on those structures. The compound is taken to stay this crystal and to evaporate whole: melting, other crystal forms, the loss of a ligand and decomposition weren't calculated, so a value doesn't show that it can be sublimed. Each molecule is in a cube that keeps it over 9 Å from its images, with a dipole correction. The crystal's k-mesh is 2×2×2 for its energies, in a primitive cell of 7.9×9.8×11.6 Å. PBE0's exact exchange is cut off at 7 Å in both phases. No larger or smaller molecule was tried in the vapour. Every method shares rev-vdW-DF2's harmonic vibrations. The crystal has no thermal expansion or disorder, which overstates the entropy of sublimation and the pressure. The gas is ideal, with one conformer and any mirror image. Above its melting point the real pressure is the liquid's, which is lower. The vibrations come from finite differences, of 0.007 Å in the gas and 0.007 Å in the crystal, in a cell of 192 atoms at one k-point, with Phonopy and no dipole–dipole correction. Imaginary modes count as real, and none as under 8 cm⁻¹. By our own approximation, each group that can turn has a weak further spring, so that its entropy tends to a free rotor's and doesn't grow without limit.", "known_errors": ["In a check against measurements, rev-vdW-DF2 met our marks for enthalpies and temperatures, but missed our mark for changes between like compounds. They're mostly halides, carbonyls, cyclopentadienyls and β-diketonates, with no amide or alkoxide. Some vibrations, single points and gases' shapes were redone after its first scores.", "On 69 measured crystals the enthalpy's mean error was 13% in rev-vdW-DF2, 13% in r²SCAN-D4, 19% in r²SCAN+rVV10 and 11% in PBE0-D4, with biases of +8%, +3%, +17% and +3%. Part of that is the measurements', as two of one compound differ by 13% on average, in the 39 that have several. In rev-vdW-DF2 the change between 92 like pairs was off by 14 kJ/mol (81% of its mean size), with the right sign in 40 of the 53 changes of 10 kJ/mol or more.", "On 29, the kelvins at which a measured pressure is reached were off by 8%, 12%, 8% and 12%, in that order of methods, and the pressures by a mean 1.0, 1.6, 1.0 and 1.7 powers of ten. For the 16 metal-organics, hypothetical packings included, log10 of the calculated pressure over the measured one averaged +1.2, +1.9, +0.1 and +2.4, and 9 M(acac)3's entropies of sublimation were 12 to 20% too high, which r²SCAN+rVV10's high enthalpies offset.", "Hypothetical packings were off by 24% in 25 enthalpies and 15% in 6 temperatures, in rev-vdW-DF2. The worst temperature, ZrBr4's, was off by -44%.", "A second DFT program, our DFT code, repeated 44 early crystals' static energies on the same structures. It differed by a mean 1.5% in r²SCAN+rVV10, but was always lower in rev-vdW-DF2: by 4 to 7% for compounds with carbon, and by up to 18% for halides.", "In small crystals, 680 eV (six tested) or finer grids (five) moved the static energies by 0.6% at most. Another 3 Å on the least vacuum and the mesh's least repeat (eleven) moved them by up to 0.3%, or 2% in SbI3. A larger cell for the vibrations moved six crystals' entropies by up to 1.6%, and their lowest optical modes by up to 7%, but in 39 whose first cell had forces of over 0.04 eV/Å it moved the entropy by up to 6%, and in 17 of those a low mode by 10 to 58%. ", "For a random 30 early molecules of over 35 atoms, a longer search of the gas's shapes, from another seed, gained at most 0.6 kJ/mol (0.3% of the static energy). "], "spin": {"net_unpaired_electrons": "0", "about": "The lowest that was found in r²SCAN, for the molecule in its starting shape. It's held in both phases, with the crystal's molecules parallel.", "others_in_kJ_per_mol_above_it": {"2": 229}}, "sublimation": [{"change": "Os(C8H10O)(acac)2, crystal → Os(C8H10O)(acac)2, gas", "static_energy_kJ_per_mol": {"rev-vdW-DF2": 147.7, "r²SCAN-D4": 134.3, "r²SCAN+rVV10": 155.2, "PBE0-D4": 129.0, "range": "26.2 kJ/mol, 19% of their mean size"}, "enthalpy_at_298_K_kJ_per_mol": {"rev-vdW-DF2": 141.4, "r²SCAN-D4": 128.1, "r²SCAN+rVV10": 148.9, "PBE0-D4": 122.7, "range": "26.2 kJ/mol, 19% of their mean size"}, "entropy_at_298_K_and_1_bar_J_per_mol_K": 256, "zero_point_change_kJ_per_mol": -5.6}], "vapour_pressure_over_the_crystal": {"°C": [25, 125, 175, 225], "log10_Pa": {"r²SCAN-D4": [-4.1, 1.5, 4.8], "r²SCAN+rVV10": [-7.7, -1.2, 0.9, 2.6], "PBE0-D4": [-3.1, 2.2, 4.0, 5.4]}, "K_at_which_it_is_133_Pa_(1_Torr)": {"rev-vdW-DF2": 457, "r²SCAN-D4": 413, "r²SCAN+rVV10": 482, "PBE0-D4": 395, "range": "87 K, 20% of their mean size"}}, "parts_of_the_first_static_energy_kJ_per_mol": {"parting_the_rigid_molecules_in_rev-vdW-DF2": 153.7, "their_relaxing_in_the_gas_in_rev-vdW-DF2": -6.0, "the_D4_term_of_r²SCAN-D4": 86.7, "the_D4_term_of_PBE0-D4": 141.6}, "in_rev-vdW-DF2": {"mean_bonds_Å": {"relaxed_crystal": {"Os–O": 2.092, "Os–C": 2.166}, "gas": {"Os–O": 2.087, "Os–C": 2.168}}, "crystal": {"density_g_per_cm3": 2.047, "short_contacts_between_molecules_Å": {"C···H": 2.69, "H···H": 2.17, "O···H": 2.5}, "lowest_optical_modes_at_Γ_cm-1": "21 26 36 43 44 48 57 57 60 68 77 92", "space_group": "P-1", "hall_symbol": "-P 1", "cell_Å_and_degrees": [7.859, 9.773, 11.627, 84.928, 77.926, 71.629], "fractional_sites": "Os 0.7386 0.3098 0.2726; O 0.6528 0.6762 0.1451; O 0.5292 0.2552 0.2204; O 0.9146 0.1059 0.2224; O 0.6412 0.2060 0.4255; O 0.9626 0.3032 0.3461; C 0.7089 0.0220 0.1429; C 0.8804 0.1849 0.5301; C 0.5485 0.1374 0.1694; C 0.8789 0.0107 0.1700; C 0.7168 0.1643 0.5157; C 0.9899 0.2507 0.4492; C 0.3776 0.1321 0.1334; C 0.0353 0.8755 0.1383; C 0.6201 0.0889 0.6136; C 0.1571 0.2698 0.4809; C 0.9447 0.5232 0.1764; C 0.4242 0.5577 0.2083; C 0.5861 0.5659 0.1122; C 0.7589 0.6189 0.2362; C 0.9060 0.3973 0.1321; C 0.5051 0.5003 0.3165; C 0.7329 0.4183 0.1024; C 0.6664 0.5296 0.3289; H 0.6995 0.9301 0.1004; H 0.9292 0.1402 0.6109; H 0.2560 0.1813 0.2001; H 0.3841 0.0210 0.1182; H 0.3616 0.1953 0.0504; H 0.1661 0.8995 0.1210; H 0.0216 0.8254 0.0611; H 0.0369 0.7961 0.2121; H 0.7199 0.9976 0.6491; H 0.5199 0.0505 0.5835; H 0.5486 0.1633 0.6868; H 0.2680 0.2601 0.4036; H 0.2065 0.1923 0.5501; H 0.1208 0.3797 0.5146; H 0.0070 0.5829 0.1036; H 0.0385 0.4854 0.2390; H 0.3237 0.6659 0.2226; H 0.3552 0.4851 0.1845; H 0.5472 0.6022 0.0262; H 0.7675 0.7141 0.2762; H 0.0237 0.3105 0.0903; H 0.4125 0.4795 0.3959; H 0.7207 0.3469 0.0389; H 0.6947 0.5295 0.4172"}, "gas": {"Os(C8H10O)(acac)2": {"search": "The learned potential OrbMol-v2 relaxed 16 shaken starts, with any groups turned, and no other isomer tried. DFT relaxed the shape that it has in the crystal's start, and the potential's lowest. They ended within 0.3 kJ/mol.", "ligand_atoms_at_bonding_distance": "Os has 4 C and 4 O", "dipole_D": 4.27, "symmetry_within_0.3_Å": {"symmetry_number": 2, "is_chiral": true}, "lowest_modes_cm-1": "23 38 44 47 58 58 79 79 108 113 157 158", "structure_Å": "Os -0.023 -0.001 -0.122; O -0.706 -0.020 -3.714; O -1.625 -1.177 0.525; O 1.203 -1.048 1.199; O -0.680 1.064 1.546; O 1.702 1.179 -0.120; C -0.433 -2.506 2.145; C 1.186 2.528 1.810; C -1.569 -2.073 1.451; C 0.867 -1.991 2.000; C -0.076 2.014 2.158; C 1.988 2.085 0.751; C -2.912 -2.680 1.769; C 1.994 -2.540 2.836; C -0.819 2.575 3.343; C 3.353 2.692 0.548; C 1.464 0.220 -2.755; C -2.372 -0.246 -2.023; C -1.244 -0.959 -2.760; C 0.142 0.927 -3.035; C 1.126 -0.861 -1.751; C -1.691 0.844 -1.224; C -0.182 -1.417 -1.752; C -0.477 1.398 -1.711; H -0.578 -3.294 2.884; H 1.589 3.324 2.435; H -3.592 -1.888 2.120; H -2.843 -3.463 2.533; H -3.353 -3.102 0.852; H 2.784 -2.932 2.177; H 1.660 -3.337 3.513; H 2.441 -1.726 3.427; H -0.262 3.377 3.841; H -1.016 1.767 4.065; H -1.797 2.960 3.015; H 4.116 1.904 0.633; H 3.567 3.484 1.276; H 3.426 3.104 -0.471; H 1.865 -0.204 -3.693; H 2.211 0.911 -2.336; H -3.091 0.168 -2.752; H -2.912 -0.932 -1.352; H -1.602 -1.814 -3.357; H 0.254 1.775 -3.730; H 1.953 -1.453 -1.345; H -2.314 1.443 -0.550; H -0.337 -2.425 -1.348; H -0.186 2.410 -1.403"}}}, "doubts": ["Some of these results are doubtful; see the notes after them."], "notes_on_the_results": {"doubts": ["One k-point may be too few for the crystal's vibrations (its gap is 2.0 eV, and their cell has forces of up to 0.06 eV/Å), so the entropy and its lowest modes are less sure."]}, "run_times": ["r²SCAN single point on a molecule, to choose its spin, in VASP, 2 runs (48 atoms): 72 to 384 s each on 16 vCPUs (AMD EPYC).", "rev-vdW-DF2 relaxation of a crystal and its cell in VASP (96 atoms): 2,713 s on 16 vCPUs (AMD EPYC).", "rev-vdW-DF2 force constants of a crystal by finite differences in VASP, 5 runs (192 atoms): 4,137 to 4,908 s each on 16 vCPUs (AMD EPYC).", "phonons and free energies from the force constants, in Phonopy (96 atoms): 6 s on 4 vCPUs (AMD EPYC).", "single points on a crystal, up to r²SCAN+rVV10, in VASP (96 atoms): 324 s on 16 vCPUs (AMD EPYC).", "single points on a crystal, up to PBE0, in VASP (96 atoms): 4,743 s on 16 vCPUs (AMD EPYC).", "rev-vdW-DF2 single point on a molecule in its crystal's shape, in VASP (48 atoms): 168 s on 16 vCPUs (AMD EPYC).", "a search of a molecule's shapes, with the learned potential OrbMol-v2 (48 atoms): 99 s on 8 vCPUs (AMD EPYC).", "rev-vdW-DF2 relaxation of a molecule in VASP, 2 runs (48 atoms): 973 to 2,031 s each on 16 vCPUs (AMD EPYC).", "rev-vdW-DF2 force constants of a molecule by finite differences in VASP, 4 runs (48 atoms): 1,845 to 2,959 s each on 16 vCPUs (AMD EPYC, Intel Xeon).", "single points on a molecule, up to r²SCAN+rVV10, in VASP (48 atoms): 771 s on 16 vCPUs (AMD EPYC).", "single points on a molecule, up to PBE0, in VASP (48 atoms): 695 s on 16 vCPUs (AMD EPYC)."]}